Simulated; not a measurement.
{"formula": "Pb5Te4Se", "space_group": "I4/mmm", "property": "Bader charges", "method": {"name": "r²SCAN+rVV10, with Bader's analysis of the density", "program": "our DFT code", "known_error": "In our tests on over 100 crystals, our DFT code's and VASP's mean charges of an element differed by 0.01 e in the median, and by about 0.3 e at most, in perchlorates, where our DFT code's match a calculation with all the electrons."}, "notes": ["Sites are numbered by element in the order of the structure's list, and are given only where an element's atoms differ by 0.05 e or more.", "A Bader charge is not an oxidation state: in a salt it's usually smaller, and in an alloy it also counts how the atoms share the space.", "Our own script averages the atoms' charges, and gives any maximum of the density on a bond between two like atoms of a non-metal or metalloid to those atoms.", "The values leave out spin–orbit coupling.", "The remaining notes are on the crystal's structure and ground state.", "Without spin–orbit coupling, the gap in r²SCAN+rVV10 of a compound of Pb, Bi or Po can be far wider than the real one, as it is in PbTe and Bi₂Te₃.", "With spin–orbit coupling a gap in r²SCAN+rVV10 is usually too narrow, so it needn't be nearer the real one than the gap without."], "structure": {"cell": {"a": 4.547, "c": 32.092}, "sites": [["Pb", "2a", 0, 0, 0], ["Pb", "4e", 0, 0, 0.2013], ["Pb", "4e", 0, 0, 0.4045], ["Te", "4e", 0, 0, 0.0998], ["Te", "4e", 0, 0, 0.3019], ["Se", "2b", 0, 0, 0.5]], "relaxed_in": "r²SCAN+rVV10", "starting_structure": "a calculated one from the Materials Project"}, "values": {"mean_charges_e": {"Pb": 0.8, "Te": -0.76, "Se": -0.96}, "charges_of_unlike_sites_e": {"Pb1": 0.89, "Pb2": 0.76, "Pb3": 0.79}, "mean_basin_volumes_Å3": {"Pb": 27.4, "Te": 40.0, "Se": 35.1}}, "ground_state": {"method": "r²SCAN+rVV10", "program": "our DFT code", "energy_above_hull_meV_per_atom": 15, "magnetic_order": "none"}, "run_times": {"this_property": ["Our DFT code, r²SCAN+rVV10 single point with Bader charges (10 atoms, 128 k-points): 31 s on 4 vCPUs (Intel Xeon)."]}}